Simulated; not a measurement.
{"material": "amorphous SiO₂/largely crystalline HfO₂ with an oxide layer of 50% Ca and 50% Ta", "family": "dipole layers between amorphous silica and largely crystalline hafnia", "design": {"dopant": "Ta", "codopant": "Ca", "share": 50}, "added_cations_1e14_per_cm2": {"Ca": 3.63, "Ta": 3.63}, "method": "Learned potentials made this structure. NEP89 quenched the two films, and PET-MAD relaxed them, and then, with every mass set to 25 u, melted the middle of the stack at 5000 K, held it at 3200 K for 4.5 ps, cooled it to 1400 K in 9 ps and then to 100 K, and relaxed it. r²SCAN at 500 eV (PAW, Γ point, dipole correction) then relaxed it for up to 12 steps, towards 0.12 eV/Å. Atoms tagged 0 stayed where the potentials put them, and those tagged 2 moved as one body. The undoped stacks' and crystalline oxides' values were calculated beforehand in the DFT code, with the same PAW files. A threshold shift is the vacuum step of a blank, which is the same stack with a layer of HfO₂, less this stack's.", "check_against_measurements": "This method missed its check: for six elements, differences between mean shifts were 0.32 V off, where 0.25 was allowed and predicting no change gives 0.44. That supports a large change's direction, and not its size. The other quantities are unchecked. No measured shift was compared for Ca.", "limits": "There is no silicon channel, gate metal or fixed charge, and the layer was put at the interface by hand. The potentials have no explicit long-range electrostatics. PET-MAD's energies favour large dipoles more than r²SCAN's do, so it probably exaggerates differences between layers. The slab's free faces can set its gap. The melt's height is fixed by an assumed volume for each oxide, which the added thickness mostly repeats.", "note": "This is one small glass. Its step scatters from glass to glass by 0.6 to 1.2 V, depending on the layer, so only the mean of many is a prediction. A state's shares are as the DFT code divides it among the atoms, and another division would give other shares.", "zero_of_the_shifts": "The blank only adds HfO₂ to HfO₂, which should shift nothing, yet its vacuum step lies 0.26 ± 0.05 V from that of the stack with no layer, for an unknown cause. So the zero of these shifts is unsure by about that much, and those from the blank were mostly more negative than the measured ones.", "threshold_shift_of_all_cells_V": {"mean": -0.554, "standard_error": 0.076, "cells": 128, "mean_from_the_stack_with_no_layer": -0.289}, "r2SCAN": {"vacuum_step_hafnia_less_silica_eV": 0.837, "slab_gap_eV": 2.995, "highest_filled_state_shares": {"Si": 0.0, "O": 0.94, "Hf": 0.03, "Ca": 0.01, "Ta": 0.01}, "lowest_empty_state_shares": {"Si": 0.27, "O": 0.71, "Hf": 0.0, "Ca": 0.02, "Ta": 0.0}, "threshold_shift_V": -2.233, "largest_force_left_eV_per_angstrom": 0.096, "dopants": {"Ca": {"effective_coordination_number": 4.82, "oxygen_bond_angstrom": 2.347, "share_of_its_oxygens_on_Si": 0.16, "share_of_its_oxygens_on_Hf": 0.53}, "Ta": {"effective_coordination_number": 4.74, "oxygen_bond_angstrom": 1.95, "share_of_its_oxygens_on_Si": 0.0, "share_of_its_oxygens_on_Hf": 0.65}}, "Si_O_Si_bridges": 48, "oxygens_on_one_Si": 0, "O_O_bonds": 0}, "structure_from_the_learned_potentials": {"cell_angstrom": [10.5, 10.5, 29.0], "elements": "Si O O Si O O O O O O O O O O Si O O O O Si O Si O Si O O O Si O O Si O Si Si O O O O O Si O O Si Si Si Si Si O O O O O O Si Si O O O Si Si Si Si O O O O O O Si Si O O O O Hf O O Hf Hf O O Hf O O O O O Hf Hf O O Hf Hf O O Hf O O O O O Hf O O O Hf Hf Hf O O Hf O O O Hf O O O O O O O O Hf O Hf Hf Hf Hf O O O O O O O O Hf Hf Hf Hf O O O O Ca Ca O Ca Ta O O Ca O O O Ta O O O O Ta O O Ta O", "tags": "1001111100110100100000001010110110011001000101000001100100111100111110012212212222211111122211212111212122211212122211221122112121112212122211111111111111111111111111", "positions_angstrom": [[5.404, 5.227, 9.818], [6.033, 1.217, 6.232], [3.886, 8.082, 8.548], [3.25, 4.325, 11.691], [1.349, 1.166, 11.899], [0.229, 6.621, 11.702], [10.308, 0.394, 9.758], [6.794, 4.561, 10.402], [4.447, 2.524, 7.959], [1.002, 2.716, 5.195], [3.493, 2.838, 12.347], [7.577, 2.212, 11.261], [8.086, 0.843, 7.918], [1.338, 7.85, 9.589], [3.244, 1.565, 8.488], [6.092, 9.52, 7.764], [1.628, 4.443, 11.596], [9.304, 9.105, 7.967], [6.905, 5.936, 5.961], [1.547, 9.244, 5.799], [5.449, 5.414, 8.211], [9.769, 4.477, 8.428], [0.288, 3.91, 7.328], [2.596, 6.413, 5.922], [6.534, 10.483, 12.319], [10.462, 9.365, 5.52], [7.943, 10.178, 10.191], [6.982, 0.121, 6.934], [3.938, 5.516, 12.625], [4.067, 4.382, 10.279], [2.14, 1.703, 5.81], [1.482, 7.461, 15.288], [4.24, 7.009, 11.91], [4.805, 9.402, 8.735], [7.857, 9.764, 5.866], [8.852, 3.372, 9.209], [2.743, 7.556, 11.66], [8.753, 5.523, 7.738], [1.642, 5.239, 5.324], [2.918, 1.467, 11.62], [5.622, 3.816, 6.06], [9.032, 7.354, 5.903], [8.516, 5.862, 6.174], [7.804, 0.604, 11.524], [4.952, 2.414, 6.408], [0.154, 0.204, 11.371], [9.152, 8.893, 6.332], [4.192, 6.049, 5.903], [2.104, 0.169, 5.258], [2.278, 7.878, 5.217], [9.487, 4.816, 5.313], [2.93, 1.807, 10.038], [0.598, 9.192, 11.7], [5.515, 5.344, 6.575], [2.284, 7.912, 8.299], [5.23, 9.509, 10.275], [2.138, 6.531, 7.477], [2.01, 1.713, 7.446], [8.966, 10.385, 8.927], [1.222, 7.804, 11.192], [0.197, 5.099, 11.153], [8.103, 3.617, 10.628], [3.814, 0.082, 8.326], [1.738, 9.137, 7.403], [0.173, 5.187, 9.554], [9.293, 0.568, 12.23], [5.177, 6.633, 10.625], [3.892, 0.271, 12.105], [5.151, 9.756, 11.86], [0.465, 4.179, 5.738], [3.65, 2.209, 5.461], [4.976, 8.299, 12.601], [7.316, 10.119, 23.738], [2.068, 3.108, 23.756], [7.555, 8.243, 19.712], [2.068, 10.112, 23.744], [4.512, 6.605, 23.805], [2.439, 8.505, 19.657], [5.941, 3.108, 22.264], [9.756, 3.112, 23.802], [7.316, 3.115, 23.732], [0.696, 10.113, 22.272], [9.757, 6.615, 23.796], [0.982, 6.567, 20.138], [1.121, 10.22, 16.842], [8.974, 8.151, 18.041], [3.518, 3.147, 19.887], [5.115, 3.101, 18.408], [7.623, 4.863, 19.768], [2.068, 6.615, 23.754], [4.512, 3.103, 23.799], [0.698, 3.114, 22.281], [2.446, 4.907, 19.603], [9.016, 4.913, 18.172], [10.081, 4.862, 21.986], [5.105, 10.194, 18.456], [2.104, 8.36, 21.792], [1.011, 10.12, 19.872], [6.263, 10.035, 20.158], [3.875, 4.713, 17.934], [7.353, 8.362, 21.787], [10.219, 6.558, 18.506], [10.079, 8.364, 21.98], [3.504, 6.705, 19.503], [2.107, 4.865, 21.799], [8.611, 8.363, 23.369], [3.36, 1.355, 23.377], [7.985, 1.244, 19.853], [6.657, 1.364, 18.396], [7.354, 4.87, 21.783], [2.425, 1.454, 19.589], [4.511, 10.105, 23.802], [8.808, 6.596, 20.014], [9.757, 10.113, 23.795], [8.607, 1.363, 23.366], [7.351, 1.363, 21.78], [1.092, 4.969, 18.003], [6.225, 6.55, 20.106], [10.08, 1.366, 21.982], [4.824, 1.356, 21.98], [3.958, 1.378, 18.084], [3.563, 10.237, 20.03], [4.83, 4.859, 21.989], [3.36, 8.355, 23.378], [6.19, 3.228, 20.158], [5.039, 6.527, 17.926], [8.608, 4.862, 23.369], [10.116, 9.89, 18.146], [5.942, 10.109, 22.269], [0.971, 3.153, 20.076], [8.655, 10.414, 16.662], [7.478, 4.306, 14.569], [2.104, 1.368, 21.792], [4.828, 8.356, 21.987], [8.743, 2.953, 16.609], [7.318, 6.614, 23.748], [8.787, 9.883, 19.884], [0.698, 6.613, 22.277], [5.947, 6.609, 22.274], [3.363, 4.856, 23.382], [10.193, 3.178, 18.342], [6.193, 8.306, 18.166], [3.552, 8.986, 17.96], [9.653, 1.288, 18.619], [1.496, 2.15, 17.725], [9.175, 2.692, 14.318], [7.56, 8.285, 16.224], [8.781, 3.152, 19.922], [5.439, 3.033, 14.442], [7.721, 4.944, 16.304], [2.99, 10.233, 15.334], [8.987, 6.235, 16.039], [2.466, 5.217, 16.092], [0.713, 1.871, 14.917], [1.138, 8.069, 18.02], [3.235, 2.876, 15.439], [7.236, 1.217, 16.372], [5.936, 10.349, 16.466], [6.459, 4.803, 18.112], [7.267, 1.515, 14.532], [9.33, 4.256, 11.604], [2.365, 8.652, 16.31], [5.957, 2.82, 16.512], [6.326, 6.324, 16.244], [2.115, 1.433, 15.962], [3.69, 7.051, 16.503]]}, "structure_after_r2SCAN": {"cell_angstrom": [10.5, 10.5, 29.0], "elements": "Si O O Si O O O O O O O O O O Si O O O O Si O Si O Si O O O Si O O Si O Si Si O O O O O Si O O Si Si Si Si Si O O O O O O Si Si O O O Si Si Si Si O O O O O O Si Si O O O O Hf O O Hf Hf O O Hf O O O O O Hf Hf O O Hf Hf O O Hf O O O O O Hf O O O Hf Hf Hf O O Hf O O O Hf O O O O O O O O Hf O Hf Hf Hf Hf O O O O O O O O Hf Hf Hf Hf O O O O Ca Ca O Ca Ta O O Ca O O O Ta O O O O Ta O O Ta O", "tags": "1001111100110100100000001010110110011001000101000001100100111100111110012212212222211111122211212111212122211212122211221122112121112212122211111111111111111111111111", "positions_angstrom": [[5.373, 5.228, 9.818], [6.033, 1.217, 6.232], [3.886, 8.082, 8.548], [3.192, 4.339, 11.661], [1.334, 1.187, 11.871], [0.204, 6.639, 11.692], [10.292, 0.406, 9.755], [6.744, 4.516, 10.371], [4.447, 2.524, 7.959], [1.002, 2.716, 5.195], [3.48, 2.86, 12.292], [7.577, 2.176, 11.159], [8.086, 0.843, 7.918], [1.342, 7.844, 9.586], [3.244, 1.565, 8.488], [6.092, 9.52, 7.764], [1.581, 4.458, 11.582], [9.304, 9.105, 7.967], [6.905, 5.936, 5.961], [1.547, 9.244, 5.799], [5.449, 5.414, 8.211], [9.769, 4.477, 8.428], [0.288, 3.91, 7.328], [2.596, 6.413, 5.922], [6.54, 10.464, 12.325], [10.462, 9.365, 5.52], [7.926, 10.154, 10.179], [6.982, 0.121, 6.934], [3.927, 5.515, 12.599], [4.0, 4.428, 10.242], [2.14, 1.703, 5.81], [1.32, 8.246, 14.842], [4.243, 7.02, 11.901], [4.805, 9.402, 8.735], [7.857, 9.764, 5.866], [8.845, 3.37, 9.174], [2.739, 7.532, 11.64], [8.753, 5.523, 7.738], [1.642, 5.239, 5.324], [2.901, 1.473, 11.613], [5.622, 3.816, 6.06], [9.032, 7.354, 5.903], [8.516, 5.862, 6.174], [7.798, 0.59, 11.519], [4.952, 2.414, 6.408], [0.141, 0.217, 11.379], [9.152, 8.893, 6.332], [4.192, 6.049, 5.903], [2.104, 0.169, 5.258], [2.278, 7.878, 5.217], [9.487, 4.816, 5.313], [2.909, 1.82, 10.02], [0.612, 9.21, 11.669], [5.515, 5.344, 6.575], [2.284, 7.912, 8.299], [5.251, 9.499, 10.264], [2.138, 6.531, 7.477], [2.01, 1.713, 7.446], [8.959, 10.383, 8.941], [1.217, 7.815, 11.197], [0.159, 5.122, 11.146], [8.07, 3.597, 10.581], [3.814, 0.082, 8.326], [1.738, 9.137, 7.403], [0.16, 5.193, 9.546], [9.272, 0.53, 12.213], [5.189, 6.634, 10.626], [3.879, 0.264, 12.032], [5.147, 9.766, 11.85], [0.465, 4.179, 5.738], [3.65, 2.209, 5.461], [4.961, 8.312, 12.588], [7.088, 10.916, 23.366], [1.84, 3.905, 23.383], [7.318, 9.047, 19.343], [1.84, 10.91, 23.371], [4.283, 7.402, 23.432], [2.194, 9.307, 19.283], [5.712, 3.906, 21.892], [9.527, 3.909, 23.429], [7.087, 3.913, 23.359], [0.467, 10.911, 21.9], [9.529, 7.412, 23.423], [0.758, 7.376, 19.77], [0.839, 11.017, 16.416], [8.72, 8.932, 17.664], [3.282, 3.936, 19.516], [4.867, 3.882, 18.055], [7.381, 5.662, 19.393], [1.84, 7.412, 23.382], [4.283, 3.9, 23.427], [0.469, 3.912, 21.908], [2.206, 5.694, 19.244], [8.766, 5.749, 17.782], [9.852, 5.66, 21.614], [4.853, 10.977, 18.111], [1.876, 9.158, 21.42], [0.787, 10.936, 19.456], [6.044, 10.826, 19.79], [3.634, 5.503, 17.582], [7.124, 9.16, 21.415], [9.98, 7.362, 18.176], [9.85, 9.162, 21.608], [3.257, 7.518, 19.117], [1.879, 5.663, 21.427], [8.382, 9.161, 22.997], [3.132, 2.153, 23.005], [7.749, 2.038, 19.483], [6.407, 2.11, 18.025], [7.126, 5.668, 21.41], [2.188, 2.236, 19.225], [4.283, 10.903, 23.43], [8.566, 7.398, 19.665], [9.529, 10.911, 23.422], [8.379, 2.16, 22.994], [7.123, 2.161, 21.408], [0.848, 5.773, 17.646], [5.981, 7.334, 19.701], [9.851, 2.164, 21.61], [4.596, 2.154, 21.608], [3.712, 2.162, 17.718], [3.35, 11.018, 19.684], [4.601, 5.657, 21.617], [3.132, 9.152, 23.005], [5.966, 4.01, 19.777], [4.808, 7.302, 17.602], [8.379, 5.66, 22.997], [9.861, 10.687, 17.76], [5.713, 10.906, 21.897], [0.737, 3.951, 19.695], [8.396, 11.19, 16.274], [7.163, 5.072, 14.204], [1.876, 2.165, 21.42], [4.599, 9.154, 21.614], [8.475, 3.781, 16.25], [7.089, 7.412, 23.376], [8.566, 10.677, 19.505], [0.47, 7.411, 21.905], [5.718, 7.407, 21.902], [3.135, 5.654, 23.01], [9.938, 3.983, 17.982], [5.93, 9.108, 17.801], [3.257, 9.842, 17.575], [9.396, 2.088, 18.216], [1.245, 2.939, 17.346], [8.916, 3.481, 14.062], [7.289, 9.065, 15.861], [8.547, 3.956, 19.536], [5.179, 3.772, 14.141], [7.462, 5.749, 15.924], [2.73, 11.049, 14.93], [8.71, 7.026, 15.578], [2.24, 6.025, 15.766], [0.477, 2.684, 14.499], [0.886, 8.861, 17.622], [2.967, 3.685, 15.1], [6.953, 1.95, 16.005], [5.665, 11.099, 16.064], [6.219, 5.571, 17.726], [7.024, 2.257, 14.158], [9.269, 4.288, 11.565], [2.113, 9.454, 15.934], [5.706, 3.557, 16.168], [6.058, 7.118, 15.883], [1.847, 2.232, 15.589], [3.45, 7.866, 16.18]]}, "run_times": ["melt and quench of 2 cells with the learned potential PET-MAD, 64 runs (166 atoms): 2,098 to 5,606 s each on 4 vCPUs (AMD EPYC, Intel Xeon).", "r²SCAN relaxation, 128 runs (166 atoms): 123 to 838 s each on 16 vCPUs (AMD EPYC, Intel Xeon).", "HSE06 single point, 4 runs (166 atoms): 647 to 908 s each on 16 vCPUs (AMD EPYC, Intel Xeon)."]}